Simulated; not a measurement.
{"formula": "FeNbTe2", "space_group": "P2_1/c", "property": "plasma frequency and Fermi velocity", "method": {"name": "r²SCAN+rVV10", "program": "The DFT code and BoltzTraP2 26.3.1", "known_error": "In our tests on 28 metals, its plasma frequencies missed the measured ones by 13% in the median and were mostly too high, most of all in the magnets Fe and FeSn, at 1.7 and 2.6 times the measured."}, "notes": ["BoltzTraP2 interpolated the bands from 1164 irreducible k-points. The sums over the Fermi surface are at 300 K, without spin–orbit coupling. The plasma frequency is Drude's, unscreened. All electrons are taken to have one mean free path λ, which isn't calculated. Correlations that make electrons heavier are left out.", "These are the figures of the magnetic order that is given, and can change much with that order.", "The remaining notes are on the crystal's structure and ground state.", "r²SCAN+rVV10 can give a metal moments that are too large, or that the real one lacks, and can choose the wrong order.", "r²SCAN puts the magnetic metals Cr, Fe and Co too low in energy beside many of their compounds, so this crystal's energy above the hull may be too high."], "caution": "Some of these results are doubtful; see the notes after them.", "structure": {"cell": {"a": 7.404, "b": 6.357, "c": 8.1, "beta": 92.94}, "sites": [["Fe", "4e", 0.1066, 0.1394, 0.4933], ["Nb", "4e", 0.0216, 0.5277, 0.6913], ["Te", "4e", 0.2297, 0.7514, 0.9682], ["Te", "4e", 0.3092, 0.2394, 0.7534]], "relaxed_in": "r²SCAN+rVV10", "starting_structure": "a measured one from the Crystallography Open Database"}, "values": {"plasma_frequency_eV": 1.29, "rms_fermi_velocity_1e5_m_per_s": 2.42, "resistivity_times_mean_free_path_1e-16_ohm_m2": 77.9, "lowest_plasma_frequency_eV": 0.72, "highest_plasma_frequency_eV": 1.61, "resistivity_times_mean_free_path_along_best_axis_1e-16_ohm_m2": 51.1, "resistivity_times_mean_free_path_along_worst_axis_1e-16_ohm_m2": 219, "spin_polarisation_of_current_percent": 76}, "ground_state": {"method": "r²SCAN+rVV10", "program": "dft", "energy_above_hull_meV_per_atom": 50, "magnetic_order": "ferrimagnetic", "kind_of_order_is_decided_in_this_method": false}, "notes_on_the_results": {"notes": ["The plasma frequency is 1.61 eV along b, 1.37 at 2° from c and 0.72 at 2° from the normal to the bc plane, with a root mean square of 1.29.", "The resistivity times λ is 51.1 × 10⁻¹⁶ Ω m² along b, 69.6 at 2° from c and 219 at 2° from the normal to the bc plane, with a harmonic mean of 77.9.", "The mean plasma frequency is 1.21 eV for the majority spin and 0.45 eV for the minority spin, which add in squares. In these sums the two spins have 0.18 and 0.08 states per eV and atom, with root-mean-square velocities of 2.72 and 1.52 × 10⁵ m/s. With one relaxation time, the current's spin polarisation is 76%, in favour of the majority spin.", "In this method it has few carriers, whose number rests on a slight overlap of the bands, so these figures are only rough.", "The remaining notes are on the crystal's structure and ground state.", "The magnetic order is undecided, since the lowest states are too close to rank with confidence."]}, "run_times": {"this_property": ["r²SCAN+rVV10 single point with band energies, 9 runs (16 atoms, 240 k-points, spin-polarised): from 59 s (bands at 63 k-points) to 2.3 min (bands at 388 k-points) on 16 vCPUs (AMD EPYC), summing to 14 min.", "BoltzTraP2, band interpolation and Boltzmann transport, 4 runs (16 atoms, 11 bands): from 3 s (63 irreducible k-points) to 9 s (1,164 irreducible k-points) on 4 vCPUs (AMD EPYC), summing to 20 s.", "Together these used 3.7 vCPU-hours."]}}